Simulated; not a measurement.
{"title": "GeCl₂(g) → GeCl₂*, at neighbouring atoms of two dimers in one row (bare Si and bare Si) on Si(001)-2×1", "sort": "addition to dangling bonds", "process": "epitaxy on Si from the vapour, or its doping, pretreatment or contamination", "equation": "GeCl₂(g) → GeCl₂*", "surface": "Si(001)-2×1: rows of dimers, eight to a cell. It is clean. The site is neighbouring atoms of two dimers in one row (Si and Si), which are bare. In the equation, * marks a group on the surface.", "molecules": ["dichlorogermylene"], "series": [{"series": "addition to dangling bonds, as the reaction changes (crystal: Si; face: (001)-2×1; cover of the other sites: none; at neighbouring atoms of two dimers in one row (bare Si and bare Si))", "what_changes": "the reaction", "here": "GeCl₂(g) → GeCl₂*"}, {"series": "addition to dangling bonds, as the site changes (reaction: GeCl₂(g) → GeCl₂*; crystal: Si; face: (001)-2×1; cover of the other sites: none)", "what_changes": "the site", "here": "at neighbouring atoms of two dimers in one row (bare Si and bare Si)"}, {"series": "addition to dangling bonds, as the crystal changes (reaction: GeCl₂(g) → GeCl₂*; face: (001)-2×1; cover of the other sites: none; site: neighbouring atoms of two dimers in one row)", "what_changes": "the crystal", "here": "Si, at neighbouring atoms of two dimers in one row (bare Si and bare Si)"}, {"series": "addition to dangling bonds, as the site's atoms change (reaction: GeCl₂(g) → GeCl₂*; crystal: Si; face: (001)-2×1; cover of the other sites: none; site: neighbouring atoms of two dimers in one row)", "what_changes": "the site's atoms", "here": "at neighbouring atoms of two dimers in one row (bare Si and bare Si)"}], "method": {"slab": "The slab has 7 atomic layers, and was built at the bulk's r²SCAN+rVV10 lattice constants. Its lowest two layers are held, as is the underside's ending of H. The top's reconstruction and cover were chosen, and weren't tested against others. For this record DFT relaxed all but the 64 held atoms of the slab's 144 (Si₁₁₂H₃₂), in a periodic cell of 15.37 by 15.37 Å at 90° (2.36 nm²) that is 27.5 Å high.", "dft": "Plane-wave PAW DFT in our DFT code, with a cutoff of 510 eV (around which the plane waves fade out), the single k-point (0.25, 0.25), Gaussian smearing of 0.02 eV and a dipole correction. Each gas is one molecule in a box, at the same cutoff. Structures were converged on r²SCAN+rVV10's own forces, to 0.03 eV/Å unless a doubt says otherwise, by our optimiser, in which a learned potential only chooses the next point. Each energy is then a single point with a search for lower electronic states, magnetic ones included. The values in HSE06-D3(BJ), rev-vdW-DF2 and RPBE are such single points on r²SCAN+rVV10's structures, and not those methods' own minima or saddles. RPBE has no dispersion term, so can put a state that dispersion binds, as it does a large adsorbed molecule, far too high.", "search": "Paths were searched with the potential PET-MAD (PET-MAD-S 1.6, learned from r²SCAN without spin), with D3(BJ) added. From 1 choice of reacting atoms it relaxed 103 poses with the bonds half made, tried to climb from 10 of them to saddles, and drove the bonds from 10 other starts, and found 8 paths, repeats included. One of the lowest paths was then tried in DFT. A lower path, or another reaction altogether, may exist. Any barrier between the gas and the path's start wasn't searched for in DFT.", "zero_point_terms": "They are harmonic, from the vibrations of 10 atoms at and around the reacting bonds, with all the others held. Each is for r²SCAN+rVV10's own states, and needn't suit a method whose value is between others."}, "known_errors": ["This sort of step missed our check against measurements. Against the measured activation energy of acetylene's sticking on Si(001), with zero-point terms added and the lowest of our mechanisms, r²SCAN+rVV10 was 0.50 eV too low (311% of its size). On the same structures the error was 0.48 eV (302%) in HSE06-D3(BJ), 0.41 eV (255%) in rev-vdW-DF2, 0.01 eV (6%) in RPBE. An apparent activation energy of sticking is only a rough measure of the saddle's energy from the gas.", "In 94 random steps of this kind, a second search with two to four times the tries found a path more than 0.1 eV lower, or one with no barrier, in 6, where barriers averaged 1.0 eV. Six slower ones hadn't ended, and neither search can find a mechanism that wasn't among its routes.", "On our structures, mostly of non-metals, VASP's single points repeated 133 of r²SCAN+rVV10's barriers to 0.008 eV on average (1% of their mean size), and 159 reaction energies to 0.012 eV (1%). A finer k-mesh moved such values by under 0.01 eV on average (under 1%), and by 0.17 eV at most.", "Energies are electronic ones, extrapolated to no smearing, with no zero-point, thermal or entropy terms and no spin–orbit coupling. They hold for this slab and coverage, and the slab's size wasn't varied for this case."], "doubts": ["Some of these results are doubtful; see the notes after them."], "reacting_bonds": {"site_and_mechanism": "the Ge atom bridges the two sites", "bonds_to_form": ["Ge145–Si11", "Ge145–Si15"]}, "outcome": "No barrier was found along this path. DFT followed it downhill to the reacted state. It starts 0.24 eV below the reactants apart, with the gas's nearest atom 4.1 Å from one of the surface's.", "values": [{"quantity": "barrier from the path's start to its end", "definition": "No saddle was found, in r²SCAN+rVV10. The other methods didn't test that.", "eV": {"r²SCAN+rVV10": 0.0}}, {"quantity": "reaction energy", "definition": "The energy of the path's end less that of the reactants apart. It's negative where the step releases energy. The product is the minimum in which this path ends, relaxed again from a start with unpaired spins, and may not be the lowest.", "eV": {"r²SCAN+rVV10": -2.03, "HSE06-D3(BJ)": -2.05, "rev-vdW-DF2": -1.47, "RPBE": -0.87}, "agreement": "The slab's 3 methods with dispersion agree on the sign, and span 0.58 eV, or 29% of r²SCAN+rVV10's value. RPBE, without dispersion, has the same sign as r²SCAN+rVV10.", "zero_point_term_to_add_eV": {"r²SCAN+rVV10": 0.05}}], "notes": ["HSE06-D3(BJ)'s values are less sure, since the program warned of the surface before the step and the path's end (dispersion reference change)."], "states": {"about": "All of these are r²SCAN+rVV10's, unless a key names another method. An atom's number is its place in the cell, and a bonded neighbour is any atom within about 1.3 times the sum of the covalent radii, which at a saddle can be a mere contact. Energies count from the surface before the step, with any arriving gas far away. Bader's charges are left out where their basins were doubtful, and on a slab with covalent bonds between like atoms, where their signs can mislead. Löwdin's are on another scale, and are too positive by the electrons that their orbitals miss, as their mean shows. Atoms' moments are Hirshfeld's. A slab's gap and edges are those of the whole thin slab at its k-points, surface states and underside included, so they aren't the material's own. Those points omit Γ, so they can overstate even the slab's gap, and serve only to compare states. Where a molecule has no bound empty level, its LUMO is a state of its box. The dipole is the whole cell's, and is positive where its positive end is on top.", "in_order": [{"state": "the surface before the step", "is": "a minimum", "bonded_neighbours_Å": {"Si11": "Si12 2.34, Si23 2.39, Si27 2.39", "Si15": "Si27 2.33, Si31 2.33, Si16 2.34"}, "loewdin_charges_e": {"Si11": -0.12, "Si15": 0.24, "mean of all atoms": 0.04}, "gap_eV": {"r²SCAN+rVV10": 0.58, "HSE06-D3(BJ)": 0.96}, "band_edges_from_the_vacuum_eV": {"r²SCAN+rVV10": {"highest_filled": -5.34, "lowest_empty": -4.76}, "HSE06-D3(BJ)": {"highest_filled": -5.51, "lowest_empty": -4.55}}, "dipole_e_Å": -0.33}, {"state": "the arriving gas", "is": "a molecule of GeCl₂", "bonded_neighbours_Å": {"Ge145": "Cl146 2.18, Cl147 2.18"}, "loewdin_charges_e": {"Ge145": 0.61, "mean of all atoms": 0.05}, "homo_lumo_gap_eV": {"r²SCAN+rVV10": 3.62, "HSE06-D3(BJ)": 4.37}}, {"state": "the path's start", "is": "no minimum, but the point from which DFT's free relaxation began, as the potential's search placed it", "energy_eV": -0.24, "lengths_Å": {"Ge145–Si11": 4.14, "Ge145–Si15": 4.1}}, {"state": "the path's end", "is": "a minimum", "energy_eV": -2.03, "lengths_Å": {"Ge145–Si11": 2.47, "Ge145–Si15": 2.5}, "bonded_neighbours_Å": {"Si11": "Si27 2.35, Si12 2.38, Si23 2.39, Ge145 2.47", "Si15": "Si27 2.34, Si16 2.39, Si31 2.41, Ge145 2.50", "Ge145": "Cl146 2.17, Cl147 2.19, Si11 2.47, Si15 2.50"}, "loewdin_charges_e": {"Si11": 0.04, "Si15": 0.04, "Ge145": 0.55, "mean of all atoms": 0.04}, "moments_muB": {"cell": 0.0, "Si12": 0.56, "Si16": -0.55}, "gap_eV": {"r²SCAN+rVV10": 0.59, "HSE06-D3(BJ)": 0.94}, "dipole_e_Å": -0.59}]}, "structures": {"about": "Positions in Å of the reacting groups and the atoms that hold them, with the vacuum along +z. The slab is periodic in its plane, so two bonded atoms may be printed a cell apart. The minima and saddles are r²SCAN+rVV10's.", "the path's start": "Si11 8.31 7.69 15.29; Si12 10.55 7.69 14.56; Si15 8.68 11.52 14.57; Si16 10.91 11.53 15.28; Si23 7.79 5.87 13.82; Si27 7.79 9.50 13.81; Si31 7.80 13.55 13.82; Ge145 8.45 10.32 18.48; Cl146 10.12 9.30 19.44; Cl147 7.36 10.98 20.26", "the path's end": "Si11 8.47 7.86 14.94; Si12 10.85 7.70 14.89; Si15 8.39 11.37 14.95; Si16 10.78 11.47 14.92; Si23 7.75 5.85 13.87; Si27 7.84 9.61 13.50; Si31 7.77 13.46 13.91; Ge145 7.87 9.58 16.61; Cl146 8.76 9.60 18.59; Cl147 5.70 9.46 16.93"}, "notes_on_the_results": {"doubts": ["A further relaxation, which began with an unpaired electron on each lone dangling bond, lowered the path's end by 0.13 eV in r²SCAN+rVV10, and the values use that form. The way to it wasn't calculated, and any other state with two such bonds may be too high by about as much."]}, "run_times": ["relaxations with the learned potential PET-MAD and D3(BJ) (144 atoms): 34 s on 8 vCPUs (AMD EPYC).", "r²SCAN+rVV10 relaxation in our DFT code, with the learned potential PET-MAD choosing the steps, 4 runs (144 to 149 atoms): 44 to 373 s each on 16 vCPUs (AMD EPYC, Intel Xeon).", "r²SCAN+rVV10 single point in our DFT code, with a search for lower electronic states, 5 runs (144 to 147 atoms): 110 to 590 s each on 16 vCPUs (AMD EPYC, Intel Xeon).", "search for the step's paths with the learned potential PET-MAD and D3(BJ) (147 atoms): 2,331 s on 16 vCPUs (AMD EPYC).", "r²SCAN+rVV10 relaxation of a molecule in our DFT code, with the learned potential PET-MAD choosing the steps (3 atoms): 22 s on 8 vCPUs (Intel Xeon).", "r²SCAN+rVV10 single point of a molecule in our DFT code, with a search for lower electronic states (3 atoms): 21 s on 8 vCPUs (AMD EPYC).", "r²SCAN+rVV10 search for saddles and their ends in our DFT code, with the learned potential PET-MAD choosing the steps (147 atoms): 672 s on 16 vCPUs (Intel Xeon).", "rev-vdW-DF2 single point of a molecule in our DFT code, with a search for lower electronic states (3 atoms): 19 s on 8 vCPUs (AMD EPYC).", "RPBE single point of a molecule in our DFT code, with a search for lower electronic states (3 atoms): 12 s on 8 vCPUs (AMD EPYC).", "HSE06-D3(BJ) single point of a molecule in our DFT code, with a search for lower electronic states (3 atoms): 21 s on 8 vCPUs (AMD EPYC).", "rev-vdW-DF2 single point in our DFT code, with a search for lower electronic states, 2 runs (144 to 147 atoms): 59 to 526 s each on 16 vCPUs (AMD EPYC, Intel Xeon).", "RPBE single point in our DFT code, with a search for lower electronic states, 2 runs (144 to 147 atoms): 51 to 116 s each on 16 vCPUs (AMD EPYC).", "HSE06-D3(BJ) single point in our DFT code, with a search for lower electronic states (144 atoms): 22 s on one H200.", "HSE06-D3(BJ) single point in our DFT code, with a search for lower electronic states (147 atoms): 1,191 s on 16 vCPUs (Intel Xeon).", "r²SCAN+rVV10 force constants by finite differences in our DFT code, 2 runs (144 to 147 atoms): 400 to 5,603 s each on 16 vCPUs (AMD EPYC, Intel Xeon).", "r²SCAN+rVV10 force constants by finite differences in our DFT code (3 atoms): 50 s on 8 vCPUs (AMD EPYC)."]}